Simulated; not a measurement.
{"formula": "TeBr2", "space_group": "P1", "property": "refractive index and optical absorption", "method": {"name": "r²SCAN with spin–orbit coupling, by independent particles, with the shift that would give HSE06's gap without the coupling, and without excitons, local fields or phonons", "program": "dft", "known_error": "In our tests it missed 15 measured gaps of compounds of Tl, Pb or Bi by 0.4 eV on average, mostly too low, and eight refractive indices were 4% too high."}, "notes": ["Each transition is smeared by 0.1 eV, which limits how well an onset is placed.", "Local fields would lower the index and the absorption most for light polarised perpendicular to its chains.", "The onsets share the error of HSE06's gap. In our tests on 150 semiconductors to which it gave 1 to 4 eV, HSE06 missed the measured gap by 0.3 eV on average, and was up to about 1 eV too narrow in ionic ones.", "The remaining notes are on the crystal's structure and ground state.", "The gap of a halide in r²SCAN+rVV10 is typically 25 to 35% too narrow, by our tests.", "With spin–orbit coupling a gap in r²SCAN+rVV10 is usually too narrow, so it needn't be nearer the real one than the gap without."], "caution": "The crystal's structure or ground state is in some doubt; see the notes after the results.", "structure": {"cell": {"a": 4.118, "b": 6.902, "c": 8.139, "alpha": 65.84, "beta": 94.79, "gamma": 74.4}, "sites": [["Te", "1a", 0, 0, 0], ["Te", "1a", 0.2694, 0.3625, 0.8956], ["Br", "1a", -0.0185, 0.2655, 0.6132], ["Br", "1a", 0.3822, 0.3632, 0.2065], ["Br", "1a", 0.6739, 0.7247, 0.7743], ["Br", "1a", 1.1118, 0.8491, 0.3473]], "relaxed_in": "r²SCAN+rVV10", "starting_structure": "a calculated one from the Alexandria database"}, "values": {"refractive_index_at_long_wavelengths": 2.91, "electronic_permittivity": 8.46, "refractive_index_at_589_nm": 3.3, "refractive_index_at_589_nm_by_polarisation": {"at 18° from a": 3.29, "at 24° from c": 3.3, "nearly perpendicular to the ac plane": 3.61}, "birefringence_at_long_wavelengths": 0.418, "birefringence_at_589_nm": 0.313, "abbe_number": null, "onset_of_direct_absorption_at_1_per_μm_eV": 1.61, "onset_above_band_gap_eV": 0.03, "onset_of_direct_absorption_at_10_per_μm_eV": 1.86, "direct_absorption_at_589_nm_per_μm": 21, "efficiency_of_an_ideal_solar_cell_0.5_μm_thick_by_direct_absorption_percent": 29.5}, "ground_state": {"method": "r²SCAN+rVV10", "program": "dft", "energy_above_hull_meV_per_atom": 33, "magnetic_order": "none"}, "notes_on_the_results": {"notes": ["Every transition is moved up by 0.38 eV, which without the coupling would make the least direct gap 1.92 eV, as in HSE06. The coupling narrows r²SCAN's least direct gap by 0.33 eV, to 1.21 eV, which the shift makes 1.59 eV. It narrows r²SCAN's band gap by 0.33 eV, and the same change turns the 1.92 eV in HSE06 into 1.58 eV.", "Some polarisation reaches 1 per μm at 1.59 eV, and at 1.85 eV all of them do, a spread of 0.26 eV. The first polarisation lies at 28° from a and the last at 44° from c, 89° apart.", "Up to 9 eV, the mean ε₂, smoothed by 0.1 eV, has peaks of 6.3 at 2.1 eV, 11 at 3.2 eV and 11 at 4.4 eV.", "Light of 589 nm lies above the direct gap, so the index there is the real part of a complex one, which we haven't tested and which can change fast with the wavelength. The mean index doesn't rise from 656 nm to 486, where it is 3.83 and 3.50, so it has no Abbe number.", "Sunlight (AM1.5G) offers 26.0 mA/cm² above the band gap of 1.58 eV, of which a film 500 nm thick on a mirror, with no reflection at its front, absorbs 24.9. With only the radiative loss of a perfect absorber with that gap, a film's efficiency would be 29.5%.", "Without the coupling, by the same functional and shift, absorption would reach 1 per μm at 1.92 eV, which is at its band gap of 1.92 eV; the spread between polarisations would be 0.20 eV; at 589 nm the absorption would be 13 per μm and the index 4.12; a film's efficiency would be 24.5%.", "The remaining notes are on the crystal's structure and ground state.", "The crystal's relaxation moved far from the starting structure."]}, "run_times": {"this_property": ["r²SCAN single point, 2 runs (6 atoms): 12 s (60 k-points) and 36 s (240 k-points) on 4 vCPUs (Intel Xeon).", "r²SCAN single point with band energies (6 atoms, 60 k-points, bands at 185 k-points): 13 s on 16 vCPUs (Intel Xeon).", "r²SCAN single point with band energies, 2 runs (6 atoms, 60 k-points): 15 s (bands at 30 k-points) and 16 s (bands at 32 k-points) on 4 vCPUs (Intel Xeon).", "HSE06 single point with band energies (6 atoms, 64 k-points, bands at 5 k-points): 21 s on 16 vCPUs (Intel Xeon).", "r²SCAN+SOC single point with band energies (6 atoms, 60 k-points, with a search for the band edges over many further k-points): 15 s on 16 vCPUs (Intel Xeon).", "r²SCAN+SOC single point with independent-particle optics (6 atoms, 168 k-points, 1,344-point k-mesh for the optics, 130 bands): 5.3 min on 16 vCPUs (Intel Xeon).", "r²SCAN single point with independent-particle optics (6 atoms, 168 k-points, 1,344-point k-mesh for the optics, 65 bands): 2.2 min on 16 vCPUs (Intel Xeon).", "r²SCAN single point with independent-particle optics (6 atoms, 96 k-points, 65 bands, k·p interpolation between the k-points): 59 s on 4 vCPUs (Intel Xeon).", "Together these used 2.4 vCPU-hours."]}}